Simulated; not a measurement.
{"formula": "AuInGeS3", "space_group": "Cmcm", "property": "elastic stiffness", "method": {"name": "r²SCAN, from the stresses under small strains with the atoms relaxed, at 0 K", "program": "dft", "known_error": "In our tests of r²SCAN on semiconductors and insulators without moments, the bulk modulus was typically 6% from the measured one (167 crystals), and the shear modulus 4%, mostly too high (57)."}, "notes": ["The values leave out spin–orbit coupling."], "caution": "Some of these results are doubtful; see the notes after them.", "values": {"bulk_modulus_GPa": null, "shear_modulus_GPa": null, "young_modulus_GPa": null, "poisson_ratio": null, "elastically_stable": null, "elastic_constants_GPa": null, "density_g_per_cm3": 6.16}, "structure": {"cell": {"a": 3.762, "b": 13.667, "c": 10.082}, "sites": [["Au", "4c", 0, 0.3369, 0.25], ["In", "4a", 0, 0, 0], ["Ge", "4c", 0, 0.6808, 0.25], ["S", "4c", 0, 0.0597, 0.25], ["S", "8f", 0, 0.3684, 0.0223]], "relaxed_in": "r²SCAN", "starting_structure": "a calculated one from the Open Quantum Materials Database"}, "ground_state": {"method": "r²SCAN", "program": "dft", "energy_above_hull_meV_per_atom": 81, "magnetic_order": "none"}, "notes_on_the_results": {"notes": ["Two cells with opposite strains lie on average 0.05 meV per atom lower than they would if their stress were linear in the strain, so the stresses give no reliable elastic constants. That happens where the structure is a shallow saddle at 0 K, so that a small strain of either sign tips its atoms off their places.", "A linear fit to the stresses all the same gives, in GPa, C₁₁ = 91.4, C₁₂ = 31.1, C₁₃ = 34.6, C₂₂ = 56.7, C₂₃ = 28.5, C₃₃ = 150, C₄₄ = 4.5, C₅₅ = 28.8, C₆₆ = 25.0 (atoms relaxed under strains of about 1%, x along a and y in the plane of a and b). Hill's mean of those gives a bulk modulus of 50.3 GPa and a shear modulus of 19.4 GPa. These numbers may be far off, and don't count as results.", "The remaining notes are on the crystal's structure and ground state.", "At its size, the gap in r²SCAN is typically 20 to 40% too narrow, by our tests, and can be under half the real one."]}, "run_times": {"this_property": ["r²SCAN relaxation in a fixed cell for the elastic constants, 7 runs (12 atoms, 180 k-points): from 14 s (4 steps) to 30 s (6 steps) on 16 vCPUs (AMD EPYC), summing to 2.5 min.", "r²SCAN single point for the elastic constants (12 atoms, 180 k-points): 18 s on 4 vCPUs (AMD EPYC).", "Together these used 41 vCPU-minutes."]}}